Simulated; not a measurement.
{"formula": "Cs2Hg3I8", "space_group": "Cm", "property": "electric field gradients and quadrupole couplings", "method": {"name": "r²SCAN+rVV10", "program": "dft", "known_error": "These runs use's own PAW data, which differ from the ground state's."}, "notes": ["The gradients are for atoms at rest. Vzz is the tensor's principal value of largest size. A coupling is the size of eQVzz/h, for the isotope's tabulated quadrupole moment Q (Stone, IAEA, INDC(NDS)-0833, 2021). A site's number counts its element's sites in the structure's order.", "Spin–orbit coupling is left out, which can move the gradients at and beside Hg and I. In our tests it moved some heavy elements' by next to nothing, and Bi's in Bi₂Se₃ by over half.", "The remaining notes are on the crystal's structure and ground state.", "The gap of a halide in r²SCAN+rVV10 is typically 25 to 35% too narrow, by our tests.", "With spin–orbit coupling a gap in r²SCAN+rVV10 is usually too narrow, so it needn't be nearer the real one than the gap without."], "caution": "Some of these results are doubtful; see the notes after them.", "structure": {"cell": {"a": 7.37, "b": 21.858, "c": 7.665, "beta": 110.16}, "sites": [["Cs", "4b", 0, 0.1309, 0], ["Hg", "2a", 0.2257, 0, 0.5516], ["Hg", "4b", 0.3784, 0.1942, 0.6405], ["I", "2a", 0.3204, 0, 0.9272], ["I", "2a", 0.8759, 0, 0.2753], ["I", "4b", 0.0101, 0.3067, 1.0202], ["I", "4b", 0.4606, 0.3086, 0.4961], ["I", "4b", 0.4777, 0.0943, 0.4646]], "relaxed_in": "r²SCAN+rVV10", "starting_structure": "a calculated one from the Materials Project"}, "values": {"sites": {"Cs": {"Vzz_1e21_V_per_m2": 5.09, "asymmetry": 0.18, "isotope": "133Cs", "quadrupole_coupling_size_MHz": 0.422, "highest_NQR_line_MHz": 0.09}, "Hg1": {"Vzz_1e21_V_per_m2": -27.4, "asymmetry": 0.67, "Vzz_axis": "at 24° to its shortest bond (to I)", "isotope": "201Hg", "quadrupole_coupling_size_MHz": 256, "highest_NQR_line_MHz": 137}, "Hg2": {"Vzz_1e21_V_per_m2": -14.6, "asymmetry": 0.71, "Vzz_axis": "at 18° to its shortest bond (to I)", "isotope": "201Hg", "quadrupole_coupling_size_MHz": 137, "highest_NQR_line_MHz": 73.9}, "I1": {"Vzz_1e21_V_per_m2": 60.0, "asymmetry": 0.04, "isotope": "127I", "quadrupole_coupling_size_MHz": 998, "highest_NQR_line_MHz": 299}, "I2": {"Vzz_1e21_V_per_m2": 61.8, "asymmetry": 0.02, "isotope": "127I", "quadrupole_coupling_size_MHz": 1028, "highest_NQR_line_MHz": 309}, "I3": {"Vzz_1e21_V_per_m2": 58.9, "asymmetry": 0.06, "isotope": "127I", "quadrupole_coupling_size_MHz": 980, "highest_NQR_line_MHz": 294}, "I4": {"Vzz_1e21_V_per_m2": -36.7, "asymmetry": 0.47, "isotope": "127I", "quadrupole_coupling_size_MHz": 610, "highest_NQR_line_MHz": 176}, "I5": {"Vzz_1e21_V_per_m2": -37.5, "asymmetry": 0.99, "isotope": "127I", "quadrupole_coupling_size_MHz": 623, "highest_NQR_line_MHz": 165}}}, "ground_state": {"method": "r²SCAN+rVV10", "program": "dft", "energy_above_hull_meV_per_atom": 0, "magnetic_order": "none"}, "notes_on_the_results": {"notes": ["We haven't compared a gradient at Hg1 and Hg2 with measurement, so the known error doesn't cover it.", "Where the asymmetry is near 1, Vzz's sign and axis say little."]}, "run_times": {"this_property": ["r²SCAN+rVV10 single point with electric field gradients (13 atoms, 75 k-points): 53 s on 4 vCPUs (Intel Xeon)."]}}